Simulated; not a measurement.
{"formula": "H3PO4", "space_group": "P2_1/c", "property": "relaxed structure and ground state", "method": {"name": "LDA", "program": "dft", "in_general": "The crystal is relaxed with density functional theory in a plane-wave PAW code, using LDA, the local density approximation, with spin. DFT starts from a learned potential's guess (PET-MAD or PET-OMat) where that lies near the starting structure, and from the starting structure too where the guess goes far. A few collinear magnetic orders are tried wherever a moment survives, and the relaxation keeps the starting symmetry unless such an order lowers it. All this is at 0 K, for perfectly ordered crystals, without zero-point energy, spin–orbit coupling, a Hubbard U or long-range dispersion forces.", "caveats": ["Its PAW files were made for PBE, and in tests two programs' LDA formation energies typically differed by 0.01 eV per atom, and by 0.02 in oxides."]}, "structure": {"cell": {"a": 5.754, "b": 4.612, "c": 11.063, "beta": 96.14}, "sites": [["H", "4e", -0.0014, 0.1542, 0.3213], ["H", "4e", 0.2185, 0.0852, 0.9475], ["H", "4e", 0.3617, -0.0173, 0.6726], ["P", "4e", 0.2906, 0.6737, 0.8635], ["O", "4e", 0.1656, 0.1208, 0.3751], ["O", "4e", 0.2151, 0.6932, 0.2393], ["O", "4e", 0.2269, 0.6297, 0.4679], ["O", "4e", 0.4445, 0.1274, 0.6178]], "relaxed_in": "LDA", "starting_structure": "a calculated one from the Materials Project", "before_relaxation": {"space_group": "P2_1/c", "cell": {"a": 5.748, "b": 4.732, "c": 11.495, "beta": 95.8}, "sites": [["H", "4e", 0.0158, 0.1349, 0.3232], ["H", "4e", 0.2243, 0.0757, 0.9522], ["H", "4e", 0.3652, 0.0075, 0.6711], ["P", "4e", 0.2914, 0.6886, 0.8609], ["O", "4e", 0.1715, 0.1027, 0.3732], ["O", "4e", 0.2171, 0.6781, 0.2443], ["O", "4e", 0.2274, 0.6299, 0.4655], ["O", "4e", 0.4427, 0.1413, 0.618]]}}, "values": {"volume_Å3_per_atom": 9.12, "density_g_per_cm3": 2.23, "formation_energy_eV_per_atom": -1.838, "band_gap_eV": 6.04, "least_direct_gap_eV": 6.04, "magnetic_order": "none"}, "notes_on_the_results": {"notes": ["Relaxed H₃PO₄: space group P2_1/c, 32 atoms in the primitive cell, 9.12 Å³ per atom, 2.23 g/cm³", "Neighbours: H1 has 2 O at 1.09 and 1.35 Å (177° apart). H2 has 1 O at 1.02 Å, and faces 1 O at 1.59 Å (O–H···O 161°). H3 has 1 O at 1.05 Å, and faces 1 O at 1.43 Å (O–H···O 171°). P has 4 O at 1.52 to 1.55 Å. O1, O3 and O4 have 1 H at 1.02 to 1.09 Å and 1 P at 1.53 to 1.55 Å. O2 has 1 H at 1.35 Å and 1 P at 1.52 Å.", "The strongest bonds, judged by their lengths, form chains, and the shortest contact between those is H–O at 1.43 Å. Between atoms other than H it is O–O at 2.47 Å.", "Formation energy: −1.838 eV per atom, from H₂ molecules, black P (space group Cmce; measured enthalpies usually start from red P or else from white P, which lies higher) and O₂ molecules.", "Magnetism: no moments survive from a start with parallel spins.", "Band gap (LDA): 6.04 eV, direct, at Γ."]}, "run_times": {"this_calculation": ["The learned potential PET-MAD, first guess at the structure, which DFT may not use (32 atoms): 15 s on 4 vCPUs (Intel Xeon).", "LDA single point (32 atoms, 32 k-points, spin-polarised): 32 s on 4 vCPUs (Intel Xeon).", "LDA relaxation, 2 runs (32 atoms): 8 s (144 k-points, 2 steps) and 10 s (32 k-points, 12 steps) on 16 vCPUs (Intel Xeon).", "LDA single point with band energies (32 atoms, 36 k-points, bands at 93 k-points): 6 s on 16 vCPUs (Intel Xeon).", "LDA single point with band energies (32 atoms, 36 k-points, bands at 5 k-points): 19 s on 4 vCPUs (Intel Xeon).", "Together these used 11 vCPU-minutes."]}}